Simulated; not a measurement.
{"material": "amorphous SiO₂/largely crystalline HfO₂ with an oxide layer of 75% Sr and 25% Nb", "family": "dipole layers between amorphous silica and largely crystalline hafnia", "design": {"dopant": "Nb", "codopant": "Sr", "share": 75}, "added_cations_1e14_per_cm2": {"Nb": 1.81, "Sr": 5.44}, "method": "Learned potentials made this structure. NEP89 quenched the two films, and PET-MAD relaxed them, and then, with every mass set to 25 u, melted the middle of the stack at 5000 K, held it at 3200 K for 4.5 ps, cooled it to 1400 K in 9 ps and then to 100 K, and relaxed it. r²SCAN at 500 eV (PAW, Γ point, dipole correction) then relaxed it for up to 12 steps, towards 0.12 eV/Å. Atoms tagged 0 stayed where the potentials put them, and those tagged 2 moved as one body. The undoped stacks' and crystalline oxides' values were calculated beforehand in the DFT code, with the same PAW files. A threshold shift is the vacuum step of a blank, which is the same stack with a layer of HfO₂, less this stack's.", "check_against_measurements": "This method missed its check: for six elements, differences between mean shifts were 0.32 V off, where 0.25 was allowed and predicting no change gives 0.44. That supports a large change's direction, and not its size. The other quantities are unchecked. No measured shift was compared for Nb. Measured with Sr alone, in other stacks: the most negative of five caps of unknown dose (Kirsch et al., Applied Physics Letters, 2008), whose shifts were 0.25 to 0.6 V in size (Sivasubramani et al., VLSI Symposium 2007).", "limits": "There is no silicon channel, gate metal or fixed charge, and the layer was put at the interface by hand. The potentials have no explicit long-range electrostatics. PET-MAD's energies favour large dipoles more than r²SCAN's do, so it probably exaggerates differences between layers. The slab's free faces can set its gap. The melt's height is fixed by an assumed volume for each oxide, which the added thickness mostly repeats.", "note": "This is one small glass. Its step scatters from glass to glass by 0.6 to 1.2 V, depending on the layer, so only the mean of many is a prediction. A state's shares are as the DFT code divides it among the atoms, and another division would give other shares.", "zero_of_the_shifts": "The blank only adds HfO₂ to HfO₂, which should shift nothing, yet its vacuum step lies 0.26 ± 0.05 V from that of the stack with no layer, for an unknown cause. So the zero of these shifts is unsure by about that much, and those from the blank were mostly more negative than the measured ones.", "threshold_shift_of_all_cells_V": {"mean": -0.974, "standard_error": 0.083, "cells": 128, "mean_from_the_stack_with_no_layer": -0.709}, "r2SCAN": {"vacuum_step_hafnia_less_silica_eV": 0.705, "slab_gap_eV": 3.236, "highest_filled_state_shares": {"Si": 0.0, "O": 0.95, "Hf": 0.05, "Sr": 0.0, "Nb": 0.0}, "lowest_empty_state_shares": {"Si": 0.01, "O": 0.35, "Hf": 0.03, "Sr": 0.02, "Nb": 0.6}, "threshold_shift_V": -2.232, "largest_force_left_eV_per_angstrom": 0.112, "dopants": {"Nb": {"effective_coordination_number": 4.33, "oxygen_bond_angstrom": 1.9, "share_of_its_oxygens_on_Si": 0.4, "share_of_its_oxygens_on_Hf": 0.6}, "Sr": {"effective_coordination_number": 4.65, "oxygen_bond_angstrom": 2.494, "share_of_its_oxygens_on_Si": 0.62, "share_of_its_oxygens_on_Hf": 0.35}}, "Si_O_Si_bridges": 41, "oxygens_on_one_Si": 14, "O_O_bonds": 0}, "structure_from_the_learned_potentials": {"cell_angstrom": [10.5, 10.5, 30.0], "elements": "Si Si O O Si O Si O Si Si O O O O O O Si O O Si O O Si O O O O O Si O O O O Si O O Si Si O O Si O Si Si O O Si Si O O O O O O Si O O O O O O O Si O O Si O Si Si O O Si O O O Hf Hf O Hf Hf O Hf Hf O O O O O O Hf O O O O O O O O O Hf Hf O O O Hf Hf O O O Hf O O O O Hf O Hf O O Hf Hf O Hf Hf Hf Hf O O O O O Hf O Hf O O O O O Hf O O O Hf O O O Sr O Nb O Sr Sr Sr O O O O O O Sr Sr Nb", "tags": "1010111100011110001000011011000000011001111000111010100111000110000100011122122211121221221112212221211211121222212111221211212111222211212111221111111111111111111", "positions_angstrom": [[1.204, 8.022, 14.306], [3.743, 7.962, 6.532], [8.991, 6.317, 15.294], [6.683, 7.696, 8.426], [9.48, 6.174, 13.776], [1.15, 7.641, 9.954], [6.964, 10.346, 12.163], [2.738, 5.66, 9.639], [7.82, 4.75, 7.584], [2.595, 2.684, 7.861], [5.491, 1.182, 6.698], [2.302, 6.729, 14.305], [7.398, 8.789, 12.481], [0.163, 7.969, 18.569], [5.886, 10.139, 10.963], [7.615, 5.301, 9.103], [2.109, 6.927, 8.841], [10.08, 1.79, 8.697], [6.443, 6.811, 10.879], [6.416, 6.373, 9.311], [4.412, 10.348, 8.66], [3.906, 3.559, 8.18], [4.159, 0.345, 7.124], [8.224, 0.7, 11.575], [5.06, 8.943, 16.204], [9.396, 4.462, 7.421], [4.168, 1.507, 10.804], [5.291, 2.494, 15.137], [6.806, 7.455, 6.815], [1.114, 6.364, 7.709], [6.284, 1.548, 9.194], [2.072, 2.208, 9.297], [2.573, 7.153, 5.679], [4.028, 4.717, 9.301], [5.128, 5.672, 8.648], [0.227, 3.928, 10.364], [10.114, 8.246, 9.959], [6.64, 1.864, 7.629], [7.368, 5.939, 6.559], [1.964, 9.333, 13.975], [6.29, 2.29, 13.884], [10.487, 7.411, 13.349], [4.265, 8.808, 17.573], [9.496, 8.738, 6.887], [3.752, 9.564, 6.231], [1.523, 3.654, 7.188], [9.847, 0.31, 11.811], [0.534, 2.447, 9.869], [4.366, 4.152, 10.757], [0.493, 5.216, 5.492], [8.13, 8.583, 16.58], [6.892, 3.44, 7.352], [0.657, 7.866, 15.878], [9.544, 8.254, 8.448], [1.056, 6.641, 6.117], [9.04, 7.343, 10.787], [10.176, 9.646, 10.715], [0.185, 1.596, 11.234], [3.296, 7.754, 8.096], [2.926, 1.389, 6.97], [8.011, 1.134, 7.231], [10.113, 0.194, 13.339], [4.199, 2.837, 11.744], [10.473, 7.84, 5.934], [5.292, 7.533, 6.199], [9.605, 1.288, 7.203], [10.063, 10.273, 6.822], [5.155, 0.616, 9.9], [0.107, 3.94, 6.484], [7.954, 8.522, 6.344], [10.096, 2.412, 6.095], [7.727, 7.378, 11.729], [3.28, 9.005, 20.427], [8.606, 2.138, 20.703], [1.965, 3.948, 22.692], [8.684, 0.447, 24.073], [7.167, 2.115, 19.265], [4.683, 7.453, 22.498], [3.438, 0.449, 24.083], [6.099, 2.199, 22.973], [1.38, 5.139, 16.552], [5.362, 3.7, 16.911], [1.879, 2.222, 18.184], [9.935, 3.952, 22.487], [0.581, 2.18, 20.93], [9.934, 0.45, 22.491], [4.734, 2.203, 24.449], [5.86, 9.202, 20.905], [4.684, 0.453, 22.495], [0.851, 5.699, 22.973], [10.133, 4.779, 13.36], [2.934, 7.759, 17.569], [5.716, 2.097, 20.824], [9.932, 7.451, 22.488], [1.964, 7.451, 22.693], [3.668, 3.329, 18.012], [9.982, 2.202, 24.447], [7.542, 9.2, 24.497], [7.541, 5.695, 24.502], [7.215, 9.274, 19.407], [6.098, 9.199, 22.975], [5.866, 3.918, 19.083], [6.834, 2.358, 17.238], [2.291, 2.2, 24.508], [9.711, 7.316, 20.429], [9.847, 0.536, 20.401], [0.591, 3.556, 18.698], [2.292, 9.2, 24.508], [0.664, 9.163, 20.823], [3.436, 7.45, 24.085], [7.213, 0.449, 22.682], [4.684, 3.957, 22.498], [1.964, 0.45, 22.695], [9.238, 5.823, 17.753], [0.851, 2.199, 22.977], [3.214, 1.913, 20.073], [7.353, 5.48, 19.022], [6.059, 6.022, 20.688], [9.983, 9.196, 24.448], [8.687, 7.446, 24.074], [9.954, 3.906, 20.354], [7.54, 2.197, 24.496], [4.446, 0.32, 20.324], [4.479, 7.235, 20.442], [0.85, 9.199, 22.976], [1.733, 9.181, 19.095], [7.214, 3.95, 22.683], [3.49, 5.562, 20.138], [8.67, 9.228, 20.746], [3.456, 10.128, 18.171], [7.21, 7.447, 22.689], [3.436, 3.949, 24.084], [9.982, 5.697, 24.444], [8.687, 3.947, 24.072], [0.571, 5.761, 20.842], [8.649, 5.588, 20.59], [4.733, 5.7, 24.459], [6.402, 0.588, 13.521], [2.29, 5.7, 24.504], [4.228, 3.698, 20.204], [0.877, 0.448, 18.871], [8.389, 0.399, 18.814], [4.735, 9.202, 24.454], [6.096, 5.697, 22.98], [4.219, 5.424, 15.972], [8.428, 3.738, 18.861], [6.605, 5.285, 17.059], [8.661, 3.47, 11.919], [7.762, 2.843, 14.08], [9.541, 7.448, 16.998], [5.28, 8.062, 18.655], [1.669, 1.145, 14.17], [6.782, 0.233, 16.188], [6.44, 6.978, 15.459], [8.022, 6.312, 12.925], [2.904, 2.982, 12.644], [8.026, 7.497, 18.98], [5.661, 2.878, 12.486], [1.247, 2.064, 16.377], [5.877, 0.36, 18.888], [1.663, 5.06, 12.061], [9.685, 3.759, 16.56], [2.611, 6.302, 16.172]]}, "structure_after_r2SCAN": {"cell_angstrom": [10.5, 10.5, 30.0], "elements": "Si Si O O Si O Si O Si Si O O O O O O Si O O Si O O Si O O O O O Si O O O O Si O O Si Si O O Si O Si Si O O Si Si O O O O O O Si O O O O O O O Si O O Si O Si Si O O Si O O O Hf Hf O Hf Hf O Hf Hf O O O O O O Hf O O O O O O O O O Hf Hf O O O Hf Hf O O O Hf O O O O Hf O Hf O O Hf Hf O Hf Hf Hf Hf O O O O O Hf O Hf O O O O O Hf O O O Hf O O O Sr O Nb O Sr Sr Sr O O O O O O Sr Sr Nb", "tags": "1010111100011110001000011011000000011001111000111010100111000110000100011122122211121221221112212221211211121222212111221211212111222211212111221111111111111111111", "positions_angstrom": [[1.41, 7.445, 14.271], [3.743, 7.962, 6.532], [8.941, 6.198, 15.07], [6.683, 7.696, 8.426], [9.557, 5.85, 13.651], [1.188, 7.668, 9.927], [7.075, 10.131, 12.075], [2.741, 5.65, 9.632], [7.82, 4.75, 7.584], [2.595, 2.684, 7.861], [5.491, 1.182, 6.698], [2.519, 6.166, 14.135], [7.526, 8.602, 12.446], [0.557, 6.86, 18.388], [6.034, 10.005, 10.831], [7.615, 5.301, 9.103], [2.109, 6.927, 8.841], [10.08, 1.79, 8.697], [6.448, 6.765, 10.876], [6.416, 6.373, 9.311], [4.412, 10.348, 8.66], [3.906, 3.559, 8.18], [4.159, 0.345, 7.124], [8.34, 0.552, 11.628], [5.235, 8.113, 15.955], [9.396, 4.462, 7.421], [4.209, 1.366, 10.816], [5.234, 1.95, 15.003], [6.806, 7.455, 6.815], [1.114, 6.364, 7.709], [6.284, 1.548, 9.194], [2.072, 2.208, 9.297], [2.573, 7.153, 5.679], [4.028, 4.717, 9.301], [5.128, 5.672, 8.648], [0.186, 3.909, 10.316], [10.149, 8.223, 9.949], [6.64, 1.864, 7.629], [7.368, 5.939, 6.559], [2.114, 8.79, 13.964], [6.318, 1.946, 13.823], [10.698, 6.957, 13.213], [4.578, 7.88, 17.386], [9.496, 8.738, 6.887], [3.752, 9.564, 6.231], [1.523, 3.654, 7.188], [9.985, 0.25, 11.842], [0.533, 2.436, 9.864], [4.39, 4.058, 10.726], [0.493, 5.216, 5.492], [8.238, 7.884, 16.865], [6.892, 3.44, 7.352], [0.854, 7.106, 15.791], [9.544, 8.254, 8.448], [1.056, 6.641, 6.117], [9.09, 7.271, 10.709], [10.254, 9.604, 10.716], [0.21, 1.568, 11.206], [3.296, 7.754, 8.096], [2.926, 1.389, 6.97], [8.011, 1.134, 7.231], [10.381, 0.127, 13.339], [4.268, 2.724, 11.723], [10.473, 7.84, 5.934], [5.292, 7.533, 6.199], [9.605, 1.288, 7.203], [10.063, 10.273, 6.822], [5.216, 0.54, 9.892], [0.107, 3.94, 6.484], [7.954, 8.522, 6.344], [10.096, 2.412, 6.095], [7.81, 7.2, 11.677], [3.72, 7.928, 20.223], [9.026, 1.133, 20.486], [2.446, 2.856, 22.462], [9.166, -0.645, 23.844], [7.564, 1.092, 19.03], [5.165, 6.36, 22.269], [3.919, -0.643, 23.854], [6.58, 1.106, 22.744], [1.61, 4.247, 16.172], [5.576, 2.838, 16.855], [2.246, 1.198, 18.219], [10.417, 2.859, 22.258], [1.055, 1.113, 20.641], [10.416, -0.642, 22.262], [5.215, 1.11, 24.22], [6.332, 8.113, 20.618], [5.165, -0.639, 22.266], [1.333, 4.607, 22.744], [10.14, 4.402, 13.351], [3.219, 6.861, 17.395], [6.186, 0.997, 20.61], [10.414, 6.358, 22.259], [2.446, 6.359, 22.464], [3.966, 2.398, 17.986], [10.464, 1.11, 24.218], [8.024, 8.108, 24.268], [8.023, 4.603, 24.273], [7.683, 8.258, 19.022], [6.58, 8.107, 22.746], [6.27, 2.884, 18.966], [7.011, 1.419, 17.004], [2.773, 1.107, 24.279], [10.166, 6.241, 20.242], [10.23, -0.507, 20.179], [0.983, 2.625, 18.495], [2.774, 8.108, 24.278], [1.102, 8.044, 20.63], [3.918, 6.357, 23.856], [7.695, -0.643, 22.452], [5.165, 2.864, 22.268], [2.445, -0.643, 22.466], [9.484, 4.846, 17.196], [1.332, 1.107, 22.748], [3.675, 0.836, 19.948], [7.748, 4.416, 18.836], [6.534, 5.003, 20.459], [10.464, 8.103, 24.218], [9.169, 6.353, 23.845], [10.354, 2.848, 20.146], [8.022, 1.104, 24.267], [4.912, -0.771, 20.11], [4.945, 6.215, 20.219], [1.332, 8.106, 22.747], [2.122, 8.118, 18.921], [7.696, 2.857, 22.454], [3.957, 4.528, 20.01], [9.116, 8.194, 20.413], [3.842, 9.183, 18.071], [7.692, 6.355, 22.46], [3.918, 2.857, 23.855], [10.464, 4.604, 24.215], [9.168, 2.854, 23.843], [1.019, 4.686, 20.621], [9.099, 4.502, 20.352], [5.215, 4.608, 24.23], [6.428, 0.287, 13.41], [2.772, 4.608, 24.275], [4.65, 2.649, 20.106], [1.23, -0.644, 18.674], [8.824, -0.533, 18.584], [5.217, 8.11, 24.224], [6.578, 4.605, 22.751], [4.41, 4.637, 15.828], [8.835, 2.699, 18.566], [6.788, 4.411, 16.995], [8.604, 3.28, 11.914], [7.751, 2.568, 14.051], [9.7, 6.606, 16.941], [5.648, 7.049, 18.332], [2.174, 0.612, 14.127], [6.968, -0.645, 15.954], [6.513, 6.105, 15.467], [8.151, 6.002, 12.709], [2.99, 2.827, 12.636], [8.515, 6.386, 18.788], [5.74, 2.682, 12.443], [1.714, 1.089, 16.369], [6.308, -0.673, 18.615], [1.689, 4.801, 12.09], [10.177, 2.66, 16.405], [2.8, 5.489, 15.95]]}, "run_times": ["melt and quench of 2 cells with the learned potential PET-MAD, 64 runs (163 atoms): 3,030 to 8,620 s each on 4 vCPUs (AMD EPYC, Intel Xeon).", "r²SCAN relaxation, 128 runs (163 atoms): 146 to 1,236 s each on 16 vCPUs (AMD EPYC, Intel Xeon).", "HSE06 single point, 4 runs (163 atoms): 432 to 804 s each on 16 vCPUs (AMD EPYC)."]}